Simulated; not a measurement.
{"property": "migration barrier of a dopant or an impurity", "host": "GaSb", "host_structure": "zinc-blende", "guest": "C", "defect": "interstitial C", "charge": 0, "unpaired_electrons": 0, "choice_of_charge": "A rough first look in r²SCAN tried the charges +4, +2, 0 and −2, and set aside +4, for which it had no lowest form that held its carriers. This one was taken as the lowest of the rest over part of the gap. It needn't be the stable one at a given Fermi level.", "definition": "The highest point of the lowest path that was found on which the guest can travel without end in at least one direction, counted from the defect's lowest form (a form is a relaxed local minimum), at a fixed charge and spin. As for diffusion in equilibrium, the path needn't pass through that form, though a guest that starts there has to get out of it first. The guest may take a host atom's site while that atom stays beside it (within 3.3 Å for the lowest form, unless the path has a lower one, and about 4.7 Å on the way, or 0.3 Å more in the larger cell). It leaves out the energy to form the defect, and any trapping at others.", "method": "Plane-wave PAW DFT in our DFT code, on the host's r²SCAN lattice, with the supercell fixed and all atoms free. Forms were relaxed from many starts and joined by climbing-image elastic bands, in r²SCAN at 420 eV, in 64 sites with 2×2×2 k-points. The search then went on from its low forms and hops in 128 sites with one mean-value k-point. In all it took 135 relaxations and 97 bands in r²SCAN. r²SCAN's barrier is from single points on the deciding structures, at 520 eV with 2×2×2 k-points. HSE06's adds to each of those the change from r²SCAN to HSE06 in the 64-site cell, where both relaxed the forms and the bands. HSE06 had no search of its own. The barrier has no spin polarisation. Single points at 420 eV, with the searches' k-points, then tested the lowest form and the highest saddle against r²SCAN's triplet and, if that lay under 2.5 eV above, against a start with opposite spins. Warnings about magnetism can come from those. There is no zero-point, thermal, spin–orbit or added dispersion term.", "known_errors": "Against measured barriers of interstitials, r²SCAN missed 13 in covalent semiconductors, mostly silicon, by 0.11 eV on average (at worst 0.75 too low); 5 of H, Li and He in TiO₂, SnO₂ and In₂O₃ by 0.42 eV on average (at worst 1.15 too low); and 10 loosely measured ones, most in nitrides, by 0.43 eV on average (at worst 1.15 too low). HSE06 did about as well. None was of a halogen or in HfO₂, ZrO₂ or Al₂O₃, and a measured barrier can include trapping or be along a harder direction. The search can miss a lower form or path. A second one, with other random starts and twice the effort, moved 3 of 97 barriers by over 0.1 eV. VASP, on the same structures, came within 0.02 eV of 18 r²SCAN barriers of closed-shell defects in hosts with a gap, on average, and 0.11 at worst.", "migration_barrier_eV": {"r2SCAN": 0.38, "HSE06": 0.48}, "r2SCAN_barrier_is_for_travel": "in all three dimensions", "directions": {"about": "These are r²SCAN's as relaxed, and those by extent count from form A. Directions and planes are in the conventional cell, and stand for their equivalents, which together may span more dimensions than one path does. All but the lowest had a lighter search, and so are upper bounds.", "r2SCAN_barriers_by_extent_of_travel_eV": {"in all three dimensions": 0.42}}, "path": {"about": "Structures and energies here are r²SCAN's as relaxed, before the final single points, and energies count from form A. A letter stands for all of a form's copies by symmetry, and a hop may be taken either way. Up to five of the lowest forms are listed, with those on the path. Other atoms than those named may lie well off their sites. A hop's end can differ from its form's energy, since with few k-points the copies do, and since nearly alike structures count as one form.", "forms": {"A": {"r2SCAN_energy_eV": 0.0, "is": "C between the sites. Nearest to the guest are 1 Ga at 1.90 Å and 2 Sb at 2.14 Å."}, "B": {"r2SCAN_energy_eV": 0.24, "is": "C between the sites. Nearest to the guest are 2 Ga at 1.93 to 2.03 Å and 2 Sb at 2.23 to 2.25 Å."}, "C": {"r2SCAN_energy_eV": 0.27, "is": "C between the sites, with a displaced Sb atom 2.1 Å from it. Nearest to the guest are 2 Ga at 1.95 to 1.96 Å and 1 Sb at 2.06 Å."}, "D": {"r2SCAN_energy_eV": 0.28, "is": "C between the sites. Nearest to the guest are 2 Ga at 1.93 to 1.95 Å and 1 Sb at 2.03 Å."}, "E": {"r2SCAN_energy_eV": 0.37, "is": "C 0.6 Å from a site of Sb, with a displaced Sb atom 2.1 Å from it. Nearest to the guest are 3 Ga at 2.03 to 2.08 Å and 1 Sb at 2.14 Å."}}, "hops": [{"hop": 1, "between": ["A", "B"], "largest_moves": "Ga by 1.3 Å", "r2SCAN_energies_along_it_eV": [0.14, 0.2, 0.37, 0.29, 0.24]}, {"hop": 2, "between": ["B", "C"], "largest_moves": "C by 1.1 Å", "r2SCAN_energies_along_it_eV": [0.24, 0.42, 0.34, 0.26, 0.23], "is_the_highest": true}, {"hop": 3, "between": ["C", "D"], "largest_moves": "Sb by 0.9 Å", "r2SCAN_energies_along_it_eV": [0.27, 0.29, 0.31, 0.31, 0.33]}, {"hop": 4, "between": ["D", "C"], "largest_moves": "Sb by 0.4 Å, Ga by 0.4 Å and Ga by 0.3 Å", "r2SCAN_energies_along_it_eV": [0.28, 0.29, 0.33, 0.27, 0.25]}, {"hop": 5, "between": ["A", "A"], "largest_moves": "C by 1.2 Å", "r2SCAN_energies_along_it_eV": [0.14, 0.15, 0.21, 0.1, 0.08]}], "a_sequence_of_hops_that_repeats": [1, 2, 3, 4, 2, 1, 5], "at_the_highest_saddle": "Nearest to the guest are 2 Ga at 1.94 to 2.00 Å and 1 Sb at 2.11 Å."}, "r2SCAN_as_relaxed_by_sites_in_the_supercell_eV": {"64": 0.38, "128": 0.42, "64, for the larger cell's form and saddle": 0.38}, "structures": {"about": "The cells are the host's r²SCAN ones. The atoms are those within 4.5 Å of the guest, in Å from it, as r²SCAN relaxed them. The saddle needn't lie beside the lowest form.", "space_group": "F-43m (216)", "conventional_cell_ang": [[6.132, 0.0, 0.0], [0.0, 6.132, 0.0], [0.0, 0.0, 6.132]], "supercell_ang": [[0.0, 12.265, 12.265], [12.265, 0.0, 12.265], [12.265, 12.265, 0.0]], "lowest_form": ["C 0.00 0.00 0.00", "Ga 1.85 -0.31 0.32", "Sb -0.60 -1.82 -0.94", "Sb -0.60 0.94 1.82", "Ga -1.97 -0.42 -2.68", "Ga -1.97 2.68 0.42", "Sb 3.11 1.26 -1.26", "Sb -3.46 1.12 -1.12", "Ga 1.22 2.59 -2.58", "Sb 2.89 -2.01 2.01", "Ga -1.95 -3.55 0.52", "Ga -1.95 -0.52 3.55", "Sb -0.32 1.07 -4.12", "Sb -0.32 4.12 -1.07", "Ga 1.16 -3.34 -2.45", "Ga 1.16 2.45 3.34"], "highest_saddle": ["C 0.00 0.00 0.00", "Ga 0.22 1.81 0.66", "Ga 0.41 -1.12 -1.60", "Sb -2.01 -0.24 -0.61", "Sb 1.42 -0.03 2.31", "Sb 1.61 -3.16 -0.53", "Ga 3.10 -1.55 0.95", "Sb 1.70 3.35 -0.74", "Ga -3.35 -1.73 1.05", "Sb 1.55 0.12 -3.64", "Sb -1.50 3.08 2.34", "Ga -3.18 1.64 -2.09", "Ga 3.14 1.66 -2.19", "Ga -0.07 -1.48 3.96", "Sb -1.59 -3.08 2.48"]}, "warnings_in_any_run_including_those_set_aside": {"cutoff_below_recommended": "The cutoff of 420 eV is below the recommended 500 eV.", "neb_end_point": "The last end point has a residual force of 0.234 eV/Å, so the barrier from this end point is underestimated.", "barrier_in_doubt": "The path is highest at an end point, so it has no barrier, to the accuracy of force_tolerance.", "lost_moment": "An atom or the cell lost its initial magnetic moment."}, "run_times": ["a first look at one charge, with several r²SCAN relaxations side by side, in our DFT code (65 atoms): 1,495 s on 16 vCPUs (AMD EPYC).", "a stretch of the search, which is many r²SCAN relaxations and elastic bands, in our DFT code, 11 runs (65 to 129 atoms): 5,482 to 6,877 s each on 16 vCPUs (AMD EPYC, Intel Xeon).", "r²SCAN single point, in our DFT code, 2 runs (65 atoms): 78 to 96 s each on 16 vCPUs (AMD EPYC).", "r²SCAN single point, at the higher cutoff and on the finer mesh, in our DFT code, 5 runs (129 atoms): 220 to 250 s each on 16 vCPUs (AMD EPYC).", "relaxations in r²SCAN and then in HSE06, in our DFT code (65 atoms): 362 s on 16 vCPUs (AMD EPYC).", "elastic bands in r²SCAN and then in HSE06, with their ends' relaxations, in our DFT code, 4 runs (65 atoms): 680 to 1,705 s each on 32 vCPUs (AMD EPYC).", "HSE06 single point, in our DFT code (65 atoms): 437 s on 16 vCPUs (AMD EPYC).", "r²SCAN single points that test a closed shell against spin-polarised states, in our DFT code (129 atoms): 643 s on 16 vCPUs (AMD EPYC).", "r²SCAN and HSE06 single points that test a closed shell against spin-polarised states, in our DFT code, 2 runs (65 atoms): 2,358 to 2,597 s each on 16 vCPUs (AMD EPYC).", "r²SCAN and HSE06 single points that test a closed shell against spin-polarised states, in our DFT code, 2 runs (65 atoms): 1,396 to 2,237 s each on 32 vCPUs (AMD EPYC)."]}